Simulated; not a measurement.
{"formula": "Na2BaTi2Si4O14", "space_group": "Ima2", "property": "Raman spectrum", "method": {"name": "harmonic modes at Γ, from force constants, Born charges and Raman tensors by perturbation theory in r²SCAN, with Placzek's formula for a powder's areas at 532 nm and 300 K, off resonance", "program": "The DFT code, with our own scripts for the modes, their symmetries and their areas", "known_error": "In our tests on 40 insulators, half of 110 measured Raman lines were met within 1.4%, and nine in ten within 7%; none of those crystals had an imaginary mode at Γ."}, "notes": ["Strongest means of largest area. Widths aren't calculated, and a narrow line may stand taller.", "A mode whose frequency is imaginary or zero has no Raman strength.", "Only a few kinds of bond are examined in naming a mode's motion, so it may also stretch others.", "A negative frequency is an imaginary one.", "Stability away from Γ wasn't calculated.", "The remaining notes are on the crystal's structure and ground state.", "In a wide-gap oxide of Ti, V, Nb, Ta, Mo or W, the gap in r²SCAN is typically 0 to 15% below the measured edge of absorption, by our tests."], "caution": "Some of these results are doubtful; see the notes after them.", "structure": {"cell": {"a": 10.413, "b": 13.918, "c": 8.1}, "sites": [["Na", "4a", 0, 0, 0], ["Na", "4b", 0.25, 0.1509, 0.0064], ["Ba", "4b", 0.25, 0.7489, 0.5015], ["Ti", "4b", 0.25, 0.5316, 0.7725], ["Ti", "4b", 0.25, 0.5333, 0.2747], ["Si", "8c", 0.0297, 0.1445, 0.2962], ["Si", "8c", 0.0298, 0.1452, 0.6925], ["O", "4b", 0.25, 0.5343, 0.9838], ["O", "4b", 0.25, 0.5474, 0.4856], ["O", "8c", 0.0367, 0.1409, 0.4943], ["O", "8c", 0.0892, 0.2492, 0.2422], ["O", "8c", 0.1173, 0.0659, 0.7809], ["O", "8c", 0.1192, 0.0647, 0.2121], ["O", "8c", 0.1188, 0.6387, 0.7383], ["O", "8c", 0.1191, 0.6405, 0.2478]], "relaxed_in": "r²SCAN", "starting_structure": "a calculated one from the Materials Project"}, "values": {"lines_allowed_by_symmetry": 135, "strongest_line_cm-1": null, "strongest_line_percent_of_area": null, "strongest_line_efficiency_1e-9_per_cm_per_sr": null, "total_efficiency_1e-9_per_cm_per_sr": null, "lines": [{"frequency_cm-1": -80, "symmetry": "B2", "area_percent_of_strongest": null, "kinetic_energy_and_motion": "O 93%"}, {"frequency_cm-1": -75, "symmetry": "A2", "area_percent_of_strongest": null, "kinetic_energy_and_motion": "O 93%"}, {"frequency_cm-1": 72, "symmetry": "B1", "area_percent_of_strongest": null, "kinetic_energy_and_motion": "O 67%, Na 29%"}, {"frequency_cm-1": 73, "symmetry": "A2", "area_percent_of_strongest": null, "kinetic_energy_and_motion": "Ba 90%"}, {"frequency_cm-1": 77, "symmetry": "B1", "area_percent_of_strongest": null, "kinetic_energy_and_motion": "Na 68%, O 25%"}, {"frequency_cm-1": 79, "symmetry": "A1", "area_percent_of_strongest": null, "kinetic_energy_and_motion": "Ba 77%, O 17%"}, {"frequency_cm-1": 82, "symmetry": "B2", "area_percent_of_strongest": null, "kinetic_energy_and_motion": "Na 84%"}, {"frequency_cm-1": 90, "symmetry": "A1", "area_percent_of_strongest": null, "kinetic_energy_and_motion": "O 68%, Na 17%"}, {"frequency_cm-1": 92, "symmetry": "A1", "area_percent_of_strongest": null, "kinetic_energy_and_motion": "Ba 75%"}, {"frequency_cm-1": 98, "symmetry": "B1", "area_percent_of_strongest": null, "kinetic_energy_and_motion": "Ba 71%"}, {"frequency_cm-1": 102, "symmetry": "B2", "area_percent_of_strongest": null, "kinetic_energy_and_motion": "Na 67%, O 17%"}, {"frequency_cm-1": 105, "symmetry": "B2", "area_percent_of_strongest": null, "kinetic_energy_and_motion": "O 36%, Na 31%, Ba 29%"}, {"frequency_cm-1": 107, "symmetry": "A1", "area_percent_of_strongest": null, "kinetic_energy_and_motion": "Na 80%"}, {"frequency_cm-1": 112, "symmetry": "B1", "area_percent_of_strongest": null, "kinetic_energy_and_motion": "O 71%, Si 16%"}, {"frequency_cm-1": 113, "symmetry": "A2", "area_percent_of_strongest": null, "kinetic_energy_and_motion": "O 59%, Na 16%, Si 15%"}, {"frequency_cm-1": 113, "symmetry": "B2", "area_percent_of_strongest": null, "kinetic_energy_and_motion": "Ba 85%"}, {"frequency_cm-1": 116, "symmetry": "B2", "area_percent_of_strongest": null, "kinetic_energy_and_motion": "O 37%, Ba 37%"}, {"frequency_cm-1": 120, "symmetry": "A1", "area_percent_of_strongest": null, "kinetic_energy_and_motion": "Na 62%, O 25%"}, {"frequency_cm-1": 125, "symmetry": "A2", "area_percent_of_strongest": null, "kinetic_energy_and_motion": "O 57%, Na 27%"}, {"frequency_cm-1": 126, "symmetry": "B1", "area_percent_of_strongest": null, "kinetic_energy_and_motion": "O 52%, Si 32%"}, {"frequency_cm-1": 129, "symmetry": "B2", "area_percent_of_strongest": null, "kinetic_energy_and_motion": "Na 72%"}, {"frequency_cm-1": 146, "symmetry": "B1", "area_percent_of_strongest": null, "kinetic_energy_and_motion": "Na 50%, O 29%"}, {"frequency_cm-1": 148, "symmetry": "A2", "area_percent_of_strongest": null, "kinetic_energy_and_motion": "Na 39%, O 38%"}, {"frequency_cm-1": 149, "symmetry": "A1", "area_percent_of_strongest": null, "kinetic_energy_and_motion": "O 55%, Ti 28%"}, {"frequency_cm-1": 161, "symmetry": "B2", "area_percent_of_strongest": null, "kinetic_energy_and_motion": "O 48%, Ti 38%"}, {"frequency_cm-1": 161, "symmetry": "B1", "area_percent_of_strongest": null, "kinetic_energy_and_motion": "O 53%, Na 18%, Si 17%"}, {"frequency_cm-1": 163, "symmetry": "A2", "area_percent_of_strongest": null, "kinetic_energy_and_motion": "O 47%, Na 36%"}, {"frequency_cm-1": 167, "symmetry": "A1", "area_percent_of_strongest": null, "kinetic_energy_and_motion": "O 48%, Na 29%"}, {"frequency_cm-1": 167, "symmetry": "A2", "area_percent_of_strongest": null, "kinetic_energy_and_motion": "O 69%"}, {"frequency_cm-1": 186, "symmetry": "A2", "area_percent_of_strongest": null, "kinetic_energy_and_motion": "O 76%, Si 19%"}, {"frequency_cm-1": 193, "symmetry": "B2", "area_percent_of_strongest": null, "kinetic_energy_and_motion": "O 64%, Si 16%"}, {"frequency_cm-1": 202, "symmetry": "B2", "area_percent_of_strongest": null, "kinetic_energy_and_motion": "Na 42%, O 37%, Ti 16%"}, {"frequency_cm-1": 208, "symmetry": "A1", "area_percent_of_strongest": null, "kinetic_energy_and_motion": "O 63%, Ti 30%"}, {"frequency_cm-1": 211, "symmetry": "B1", "area_percent_of_strongest": null, "kinetic_energy_and_motion": "O 68%, Na 29%"}, {"frequency_cm-1": 215, "symmetry": "A2", "area_percent_of_strongest": null, "kinetic_energy_and_motion": "O 62%, Ti 18%, Si 17%"}, {"frequency_cm-1": 216, "symmetry": "B2", "area_percent_of_strongest": null, "kinetic_energy_and_motion": "O 56%, Si 21%, Ti 20%"}, {"frequency_cm-1": 217, "symmetry": "A1", "area_percent_of_strongest": null, "kinetic_energy_and_motion": "O 45%, Na 35%"}, {"frequency_cm-1": 225, "symmetry": "A1", "area_percent_of_strongest": null, "kinetic_energy_and_motion": "Ti 44%, O 31%, Si 21%"}, {"frequency_cm-1": 230, "symmetry": "B1", "area_percent_of_strongest": null, "kinetic_energy_and_motion": "O 64%, Na 21%"}, {"frequency_cm-1": 235, "symmetry": "A2", "area_percent_of_strongest": null, "kinetic_energy_and_motion": "O 81%"}, {"frequency_cm-1": 244, "symmetry": "A1", "area_percent_of_strongest": null, "kinetic_energy_and_motion": "O 62%, Ti 20%"}, {"frequency_cm-1": 244, "symmetry": "B2", "area_percent_of_strongest": null, "kinetic_energy_and_motion": "O 68%, Na 21%"}, {"frequency_cm-1": 246, "symmetry": "B1", "area_percent_of_strongest": null, "kinetic_energy_and_motion": "O 58%, Na 32%"}, {"frequency_cm-1": 254, "symmetry": "B2", "area_percent_of_strongest": null, "kinetic_energy_and_motion": "O 44%, Ti 42%"}, {"frequency_cm-1": 260, "symmetry": "A1", "area_percent_of_strongest": null, "kinetic_energy_and_motion": "O 56%, Ti 19%"}, {"frequency_cm-1": 265, "symmetry": "B1", "area_percent_of_strongest": null, "kinetic_energy_and_motion": "O 89%"}, {"frequency_cm-1": 267, "symmetry": "B2", "area_percent_of_strongest": null, "kinetic_energy_and_motion": "O 71%"}, {"frequency_cm-1": 269, "symmetry": "A2", "area_percent_of_strongest": null, "kinetic_energy_and_motion": "O 53%, Na 27%, Si 16%"}, {"frequency_cm-1": 276, "symmetry": "A1", "area_percent_of_strongest": null, "kinetic_energy_and_motion": "O 66%, Ti 16%"}, {"frequency_cm-1": 279, "symmetry": "B1", "area_percent_of_strongest": null, "kinetic_energy_and_motion": "O 85%"}, {"frequency_cm-1": 290, "symmetry": "A1", "area_percent_of_strongest": null, "kinetic_energy_and_motion": "O 61%, Ti 27%"}, {"frequency_cm-1": 298, "symmetry": "B2", "area_percent_of_strongest": null, "kinetic_energy_and_motion": "O 56%, Si 19%, Ti 17%"}, {"frequency_cm-1": 301, "symmetry": "A1", "area_percent_of_strongest": null, "kinetic_energy_and_motion": "O 86%"}, {"frequency_cm-1": 302, "symmetry": "B1", "area_percent_of_strongest": null, "kinetic_energy_and_motion": "O 71%, Ti 21%"}, {"frequency_cm-1": 302, "symmetry": "A2", "area_percent_of_strongest": null, "kinetic_energy_and_motion": "O 76%, Na 16%"}, {"frequency_cm-1": 304, "symmetry": "B1", "area_percent_of_strongest": null, "kinetic_energy_and_motion": "O 81%"}, {"frequency_cm-1": 306, "symmetry": "A2", "area_percent_of_strongest": null, "kinetic_energy_and_motion": "O 82%"}, {"frequency_cm-1": 313, "symmetry": "B1", "area_percent_of_strongest": null, "kinetic_energy_and_motion": "O 82%"}, {"frequency_cm-1": 321, "symmetry": "A2", "area_percent_of_strongest": null, "kinetic_energy_and_motion": "O 51%, Ti 39%"}, {"frequency_cm-1": 322, "symmetry": "A1", "area_percent_of_strongest": null, "kinetic_energy_and_motion": "O 66%, Ti 18%, Si 15%"}, {"frequency_cm-1": 325, "symmetry": "B2", "area_percent_of_strongest": null, "kinetic_energy_and_motion": "O 77%, Si 15%"}, {"frequency_cm-1": 327, "symmetry": "B1", "area_percent_of_strongest": null, "kinetic_energy_and_motion": "O 81%"}, {"frequency_cm-1": 331, "symmetry": "B2", "area_percent_of_strongest": null, "kinetic_energy_and_motion": "O 88%"}, {"frequency_cm-1": 332, "symmetry": "A2", "area_percent_of_strongest": null, "kinetic_energy_and_motion": "O 54%, Ti 40%"}, {"frequency_cm-1": 334, "symmetry": "A1", "area_percent_of_strongest": null, "kinetic_energy_and_motion": "O 82%"}, {"frequency_cm-1": 352, "symmetry": "A1", "area_percent_of_strongest": null, "kinetic_energy_and_motion": "O 73%, Si 15%"}, {"frequency_cm-1": 359, "symmetry": "B2", "area_percent_of_strongest": null, "kinetic_energy_and_motion": "O 66%, Ti 27%"}, {"frequency_cm-1": 360, "symmetry": "A2", "area_percent_of_strongest": null, "kinetic_energy_and_motion": "O 94%"}, {"frequency_cm-1": 366, "symmetry": "B2", "area_percent_of_strongest": null, "kinetic_energy_and_motion": "O 73%, Ti 22%"}, {"frequency_cm-1": 367, "symmetry": "A1", "area_percent_of_strongest": null, "kinetic_energy_and_motion": "O 66%, Ti 16%"}, {"frequency_cm-1": 369, "symmetry": "B1", "area_percent_of_strongest": null, "kinetic_energy_and_motion": "O 86%"}, {"frequency_cm-1": 376, "symmetry": "A2", "area_percent_of_strongest": null, "kinetic_energy_and_motion": "O 84%"}, {"frequency_cm-1": 378, "symmetry": "B1", "area_percent_of_strongest": null, "kinetic_energy_and_motion": "O 74%, Ti 23%"}, {"frequency_cm-1": 392, "symmetry": "A2", "area_percent_of_strongest": null, "kinetic_energy_and_motion": "O 86%"}, {"frequency_cm-1": 393, "symmetry": "B2", "area_percent_of_strongest": null, "kinetic_energy_and_motion": "O 76%, Ti 15%"}, {"frequency_cm-1": 399, "symmetry": "A1", "area_percent_of_strongest": null, "kinetic_energy_and_motion": "O 91%"}, {"frequency_cm-1": 401, "symmetry": "B1", "area_percent_of_strongest": null, "kinetic_energy_and_motion": "O 62%, Si 37%"}, {"frequency_cm-1": 409, "symmetry": "B2", "area_percent_of_strongest": null, "kinetic_energy_and_motion": "O 65%, Ti 22%"}, {"frequency_cm-1": 412, "symmetry": "A2", "area_percent_of_strongest": null, "kinetic_energy_and_motion": "O 88%"}, {"frequency_cm-1": 414, "symmetry": "B2", "area_percent_of_strongest": null, "kinetic_energy_and_motion": "O 93%"}, {"frequency_cm-1": 416, "symmetry": "A1", "area_percent_of_strongest": null, "kinetic_energy_and_motion": "O 78%"}, {"frequency_cm-1": 432, "symmetry": "B1", "area_percent_of_strongest": null, "kinetic_energy_and_motion": "O 86%"}, {"frequency_cm-1": 435, "symmetry": "B2", "area_percent_of_strongest": null, "kinetic_energy_and_motion": "O 65%, Ti 19%, Si 15%"}, {"frequency_cm-1": 445, "symmetry": "A1", "area_percent_of_strongest": null, "kinetic_energy_and_motion": "O 86%"}, {"frequency_cm-1": 458, "symmetry": "B1", "area_percent_of_strongest": null, "kinetic_energy_and_motion": "O 55%, Si 33%"}, {"frequency_cm-1": 465, "symmetry": "A2", "area_percent_of_strongest": null, "kinetic_energy_and_motion": "O 63%, Si 37%"}, {"frequency_cm-1": 474, "symmetry": "A1", "area_percent_of_strongest": null, "kinetic_energy_and_motion": "O 72%, Si 23%"}, {"frequency_cm-1": 478, "symmetry": "B2", "area_percent_of_strongest": null, "kinetic_energy_and_motion": "O 69%, Si 24%"}, {"frequency_cm-1": 488, "symmetry": "A1", "area_percent_of_strongest": null, "kinetic_energy_and_motion": "O 61%, Si 23%, Ti 15%"}, {"frequency_cm-1": 495, "symmetry": "B2", "area_percent_of_strongest": null, "kinetic_energy_and_motion": "O 57%, Si 37%"}, {"frequency_cm-1": 502, "symmetry": "B1", "area_percent_of_strongest": null, "kinetic_energy_and_motion": "O 57%, Si 35%"}, {"frequency_cm-1": 504, "symmetry": "A2", "area_percent_of_strongest": null, "kinetic_energy_and_motion": "O 54%, Si 32%"}, {"frequency_cm-1": 505, "symmetry": "B2", "area_percent_of_strongest": null, "kinetic_energy_and_motion": "O 55%, Si 28%, Ti 16%"}, {"frequency_cm-1": 523, "symmetry": "A1", "area_percent_of_strongest": null, "kinetic_energy_and_motion": "O 58%, Si 32%"}, {"frequency_cm-1": 532, "symmetry": "A2", "area_percent_of_strongest": null, "kinetic_energy_and_motion": "O 58%, Si 24%, Ti 17%"}, {"frequency_cm-1": 546, "symmetry": "A2", "area_percent_of_strongest": null, "kinetic_energy_and_motion": "O 71%, Si 27%"}, {"frequency_cm-1": 558, "symmetry": "B2", "area_percent_of_strongest": null, "kinetic_energy_and_motion": "O 63%, Si 34%"}, {"frequency_cm-1": 565, "symmetry": "B1", "area_percent_of_strongest": null, "kinetic_energy_and_motion": "O 58%, Si 32%"}, {"frequency_cm-1": 598, "symmetry": "A1", "area_percent_of_strongest": null, "kinetic_energy_and_motion": "O 63%, Si 24%"}, {"frequency_cm-1": 630, "symmetry": "B1", "area_percent_of_strongest": null, "kinetic_energy_and_motion": "O 54%, Si 45%"}, {"frequency_cm-1": 657, "symmetry": "A1", "area_percent_of_strongest": null, "kinetic_energy_and_motion": "O 55%, Si 44%"}, {"frequency_cm-1": 684, "symmetry": "A2", "area_percent_of_strongest": null, "kinetic_energy_and_motion": "Si 55%, O 42%"}, {"frequency_cm-1": 691, "symmetry": "B2", "area_percent_of_strongest": null, "kinetic_energy_and_motion": "Si 51%, O 48%"}, {"frequency_cm-1": 702, "symmetry": "A2", "area_percent_of_strongest": null, "kinetic_energy_and_motion": "Si 58%, O 39%"}, {"frequency_cm-1": 704, "symmetry": "B2", "area_percent_of_strongest": null, "kinetic_energy_and_motion": "Si 59%, O 38%"}, {"frequency_cm-1": 718, "symmetry": "B2", "area_percent_of_strongest": null, "kinetic_energy_and_motion": "O 80%, Ti 19%"}, {"frequency_cm-1": 720, "symmetry": "A1", "area_percent_of_strongest": null, "kinetic_energy_and_motion": "O 80%, Ti 19%"}, {"frequency_cm-1": 750, "symmetry": "B1", "area_percent_of_strongest": null, "kinetic_energy_and_motion": "Si 86%; stretches Si–O"}, {"frequency_cm-1": 775, "symmetry": "A1", "area_percent_of_strongest": null, "kinetic_energy_and_motion": "Si 78%, O 21%; stretches Si–O"}, {"frequency_cm-1": 860, "symmetry": "B2", "area_percent_of_strongest": null, "kinetic_energy_and_motion": "O 69%, Ti 25%"}, {"frequency_cm-1": 861, "symmetry": "A1", "area_percent_of_strongest": null, "kinetic_energy_and_motion": "O 71%, Ti 22%"}, {"frequency_cm-1": 887, "symmetry": "B1", "area_percent_of_strongest": null, "kinetic_energy_and_motion": "O 76%, Si 23%; stretches Si–O"}, {"frequency_cm-1": 908, "symmetry": "A2", "area_percent_of_strongest": null, "kinetic_energy_and_motion": "O 65%, Si 35%; stretches Si–O"}, {"frequency_cm-1": 917, "symmetry": "A2", "area_percent_of_strongest": null, "kinetic_energy_and_motion": "O 65%, Si 35%; stretches Si–O"}, {"frequency_cm-1": 936, "symmetry": "B2", "area_percent_of_strongest": null, "kinetic_energy_and_motion": "O 67%, Si 33%; stretches Si–O"}, {"frequency_cm-1": 938, "symmetry": "B1", "area_percent_of_strongest": null, "kinetic_energy_and_motion": "O 58%, Si 42%; stretches Si–O"}, {"frequency_cm-1": 947, "symmetry": "A1", "area_percent_of_strongest": null, "kinetic_energy_and_motion": "O 71%, Si 27%; stretches Si–O"}, {"frequency_cm-1": 948, "symmetry": "B2", "area_percent_of_strongest": null, "kinetic_energy_and_motion": "O 70%, Si 29%; stretches Si–O"}, {"frequency_cm-1": 956, "symmetry": "B1", "area_percent_of_strongest": null, "kinetic_energy_and_motion": "O 62%, Si 38%; stretches Si–O"}, {"frequency_cm-1": 965, "symmetry": "A2", "area_percent_of_strongest": null, "kinetic_energy_and_motion": "O 60%, Si 40%; stretches Si–O"}, {"frequency_cm-1": 979, "symmetry": "A2", "area_percent_of_strongest": null, "kinetic_energy_and_motion": "O 64%, Si 36%; stretches Si–O"}, {"frequency_cm-1": 981, "symmetry": "A1", "area_percent_of_strongest": null, "kinetic_energy_and_motion": "O 58%, Si 41%; stretches Si–O"}, {"frequency_cm-1": 999, "symmetry": "A1", "area_percent_of_strongest": null, "kinetic_energy_and_motion": "O 77%, Si 22%; stretches Si–O"}, {"frequency_cm-1": 999, "symmetry": "B1", "area_percent_of_strongest": null, "kinetic_energy_and_motion": "O 81%, Si 19%; stretches Si–O"}, {"frequency_cm-1": 1004, "symmetry": "A1", "area_percent_of_strongest": null, "kinetic_energy_and_motion": "O 78%, Si 21%; stretches Si–O"}, {"frequency_cm-1": 1014, "symmetry": "B1", "area_percent_of_strongest": null, "kinetic_energy_and_motion": "O 69%, Si 31%; stretches Si–O"}, {"frequency_cm-1": 1048, "symmetry": "B2", "area_percent_of_strongest": null, "kinetic_energy_and_motion": "O 80%, Si 19%; stretches Si–O"}, {"frequency_cm-1": 1054, "symmetry": "A1", "area_percent_of_strongest": null, "kinetic_energy_and_motion": "O 71%, Si 29%; stretches Si–O"}, {"frequency_cm-1": 1059, "symmetry": "B2", "area_percent_of_strongest": null, "kinetic_energy_and_motion": "O 66%, Si 33%; stretches Si–O"}, {"frequency_cm-1": 1059, "symmetry": "A2", "area_percent_of_strongest": null, "kinetic_energy_and_motion": "O 81%, Si 19%; stretches Si–O"}, {"frequency_cm-1": 1091, "symmetry": "B2", "area_percent_of_strongest": null, "kinetic_energy_and_motion": "O 67%, Si 33%; stretches Si–O"}, {"frequency_cm-1": 1166, "symmetry": "B1", "area_percent_of_strongest": null, "kinetic_energy_and_motion": "O 85%; stretches Si–O"}, {"frequency_cm-1": 1183, "symmetry": "A1", "area_percent_of_strongest": null, "kinetic_energy_and_motion": "O 82%, Si 18%; stretches Si–O"}, {"frequency_cm-1": 1187, "symmetry": "A2", "area_percent_of_strongest": null, "kinetic_energy_and_motion": "O 83%, Si 17%; stretches Si–O"}, {"frequency_cm-1": 1190, "symmetry": "B2", "area_percent_of_strongest": null, "kinetic_energy_and_motion": "O 82%, Si 17%; stretches Si–O"}], "optical_modes_by_where_symmetry_allows_them": {"Raman": "31A2", "Raman and infrared": "36A1 + 31B1 + 37B2"}, "mean_electronic_permittivity": 3.09}, "ground_state": {"method": "r²SCAN", "program": "dft", "energy_above_hull_meV_per_atom": 15, "magnetic_order": "none"}, "notes_on_the_results": {"notes": ["By the unsettled areas, the line of largest area above 50 cm⁻¹, at 720 cm⁻¹ and of symmetry A1, has an efficiency of 222 × 10⁻⁹ per cm and steradian, and 33% of the area of all the transverse lines above 50 cm⁻¹. Together, they have 672 × 10⁻⁹ per cm and steradian.", "A spectrum might not resolve the strongest and the line at 718.5 cm⁻¹. As one line, they would have an efficiency of 291 × 10⁻⁹ per cm and steradian, but only vibrations that symmetry makes equal count as one line here.", "No strongest line or area counts as a value, since the structure is unstable as calculated.", "In the vibration at 720 cm⁻¹, with the largest move of an atom taken as 0.1 Å, the first-order changes of length include 0.00 to +0.13 Å for Ti–O (1.71 to 2.04 Å long, and changing most at 1.72) and −0.02 to 0.00 Å for Ba–O (2.81 to 3.36 Å long, and changing most at 2.81).", "For the three strongest lines by the unsettled areas, the sites with at least 15% of the kinetic energy are: O2 (40%) and O1 (38%) in the A1 line at 720 cm⁻¹; O2 (42%) and O1 (38%) in the B2 line at 718 cm⁻¹; Si1 (43%) and Si2 (42%) in the B1 line at 750 cm⁻¹. An element's sites are numbered in the structure's order.", "An imaginary frequency means that in r²SCAN the crystal would distort along that vibration. Moving the atoms along the vibration at 80i cm⁻¹ would lower the space group to Cm.", "Polar modes are given at their transverse frequencies, with only the Raman area that is scattered within about 15 cm⁻¹ of those. Their longitudinal and oblique waves scatter at other frequencies, up to 1235 cm⁻¹, and are left out of the lines, the total and the shares."]}, "run_times": {"this_property": ["r²SCAN DFPT Γ-point phonons, permittivity and Born charges with their ground state (46 atoms, 3×3×3 k-mesh, further k-points of its own for the field's response): 7.5 min on 16 vCPUs (Intel Xeon).", "r²SCAN DFPT Raman tensors and χ⁽²⁾ with their ground state (46 atoms, 2×2×2 k-mesh, 3×3×3 k-mesh for the density and further k-points of its own for the field's response): 13 min on 16 vCPUs (Intel Xeon).", "Together these used 5.6 vCPU-hours."]}}